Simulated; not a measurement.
{"formula": "CaRh6SiP3", "space_group": "P-6m2", "property": "electric field gradients and quadrupole couplings", "method": {"name": "r²SCAN", "program": "dft", "known_error": "In our tests on 74 crystals, 83 quadrupole couplings of various elements lay typically 10% from the measured ones, and within 25% four times in five, though small ones can be far off."}, "notes": ["The gradients are for atoms at rest. Vzz is the tensor's principal value of largest size. A coupling is the size of eQVzz/h, for the isotope's tabulated quadrupole moment Q (Stone, IAEA, INDC(NDS)-0833, 2021). A site's number counts its element's sites in the structure's order."], "caution": "Some of these results are doubtful; see the notes after them.", "values": {"sites": {"Ca": {"Vzz_1e21_V_per_m2": -1.07, "asymmetry": 0.0, "Vzz_axis": "along c", "isotope": "43Ca", "quadrupole_coupling_size_MHz": 1.05, "highest_NQR_line_MHz": 0.226}, "Rh1": {"Vzz_1e21_V_per_m2": -5.17, "asymmetry": 0.54}, "Rh2": {"Vzz_1e21_V_per_m2": -2.61, "asymmetry": 0.48}, "Si": {"Vzz_1e21_V_per_m2": -0.22, "asymmetry": 0.0}, "P": {"Vzz_1e21_V_per_m2": -2.14, "asymmetry": 0.9}}}, "structure": {"cell": {"a": 7.004, "c": 3.662}, "sites": [["Ca", "1a", 0, 0, 0], ["Rh", "3j", 0.5358, 0.4642, 0], ["Rh", "3k", 0.198, 0.802, 0.5], ["Si", "1c", "1/3", "2/3", 0], ["P", "3k", 0.8107, 0.1893, 0.5]], "relaxed_in": "r²SCAN", "starting_structure": "a guess, made by putting other elements into another crystal's structure, and relaxing or resizing it with learned potentials"}, "ground_state": {"method": "r²SCAN", "program": "dft", "energy_above_hull_meV_per_atom": 1, "magnetic_order": "none"}, "notes_on_the_results": {"notes": ["At Rh1, Rh2, Si and P, a coarser mesh of k-points may change the gradient by up to a quarter, or by 0.04 × 10²¹ V/m² where it is small.", "Where the asymmetry is near 1, Vzz's sign and axis say little."]}, "run_times": {"this_property": ["r²SCAN single point with electric field gradients, 2 runs (11 atoms): 22 s (686 k-points) and 35 s (1,377 k-points) on 4 vCPUs (AMD EPYC)."]}}